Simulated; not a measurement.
{"formula": "Sc2Ir5SiB2", "space_group": "P4/mbm", "property": "surface energy and work function", "of": {"face": "(1 0 0)", "terminations": ["B, with Ir at 0.49 Å beneath it as cut", "Sc, with Ir at 0.34 Å beneath it as cut"]}, "method": {"name": "r²SCAN on a slab", "program": "dft", "known_error": "In our r²SCAN tests, work functions were 0.2 eV too low on average and up to 0.7 (37 faces of 16 crystals), and five elements' mean surface energies within 21% of measurement; compounds' are untested."}, "notes": ["The surface stress is rough: in our test on one face of a metal, it went from 0.8 to 1.9 N/m with the mesh and the thickness.", "The cut breaks 21.0 Sc–Ir (2.76 to 2.93 Å), 14.0 Ir–Ir (2.72 to 2.91 Å), 10.5 Sc–B (2.61 to 2.79 Å), 7.0 Ir–B (2.22 Å) and 7.0 Ir–Si (2.58 Å) bonds per nm², for the two new faces together.", "The slab's two sides differ, so its energy and stress are their means, and any pair of numbers is in the order of the terminations.", "The slab is bare and stoichiometric. A learned potential (PET-OMat) chose its cut and starting positions, from which r²SCAN relaxed it, with its middle held. A reconstruction may have been missed, and no other thickness was tried.", "The values leave out spin–orbit coupling."], "values": {"mean_surface_energy_J_per_m2": 2.53, "work_function_eV": [5.17, 4.53], "mean_tensile_surface_stress_averaged_over_directions_N_per_m": 3.3, "outer_atoms_move_out_from_slab_middle_A": [{"B": -0.37}, {"Sc": -0.13}]}, "structure": {"cell": {"a": 9.187, "c": 3.108}, "sites": [["Sc", "4g", 0.1753, 0.6753, 0], ["Ir", "2c", 0, 0.5, 0.5], ["Ir", "8j", 0.0704, 0.2123, 0.5], ["Si", "2a", 0, 0, 0], ["B", "4g", 0.3761, 0.8761, 0]], "relaxed_in": "r²SCAN", "starting_structure": "a measured one from the Crystallography Open Database", "slab": {"atoms": 40, "thickness_A": 18.4, "surface_cell": {"a": 3.11, "b": 9.19, "gamma": 90.0}}}, "ground_state": {"method": "r²SCAN", "program": "dft", "energy_above_hull_meV_per_atom": 0, "magnetic_order": "none"}, "run_times": {"this_property": ["The learned potential PET-OMat, first guess at the structure, which DFT may not use (20 atoms): 8 s on 4 vCPUs (AMD EPYC).", "The learned potential PET-OMat, screening and relaxations of candidate slabs, 3 runs (at most 112 atoms): from 71 s (1 face) to 2.1 min (10 faces) on 16 vCPUs, summing to 5.1 min.", "r²SCAN relaxation in a fixed cell, 2 runs (100 atoms, 12 k-points, cell with vacuum): 2.9 min (6 steps) and 4.5 min (7 steps) on 16 vCPUs.", "r²SCAN single point, 2 runs (100 atoms, 30 k-points, cell with vacuum): 8 to 11 s each on one H100 GPU.", "r²SCAN single point, 2 runs: 1.8 min (40 atoms, 450 k-points) and 4.4 min (20 atoms, 930 k-points) on 4 vCPUs (Intel Xeon 6975P-C).", "r²SCAN relaxation in a fixed cell (40 atoms, 48 k-points, cell with vacuum, 5 steps): 6 s on one H100 GPU.", "r²SCAN relaxation in a fixed cell (80 atoms, 18 k-points, cell with vacuum, 7 steps): 72 s on 16 vCPUs (AMD EPYC).", "r²SCAN single point, 3 runs: from 2.5 min (20 atoms, 864 k-points) to 8.4 min (40 atoms, 108 k-points, cell with vacuum) on 4 vCPUs (Intel Xeon), summing to 19 min.", "Together these used 5.3 vCPU-hours and 25 s of an H100.", "These runs were for 4 cuts of its faces together."]}}